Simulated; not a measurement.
{"formula": "Cu2HfSe3", "space_group": "C2/m", "property": "point defect", "of": {"defect": "Mg on Cu's site", "site": ["Cu", "4i", 0.045, 0, 0.1596]}, "method": {"name": "r²SCAN supercell at one k-point, searched from several starting structures in PBEsol, corrected for its size, and set against HSE06's band edges", "program": "VASP 6.6.1, with our DFT code for the band edges and the permittivity, and pydefect 0.10.1 for the correction"}, "notes": ["Charges from +1 to −1 were calculated, in a supercell of 48 atoms whose images lie 10.3 Å apart. There, at one mean-value k-point, away from Γ, VASP relaxed eleven defect structures with PBEsol, and then, with r²SCAN, the best at each charge that the defect held. A relaxation stops, often at its first step in the second functional, once it is predicted to gain under 4 meV more in the first or 8 meV in the second, and that gain is counted. One that runs out of steps may have up to 50 meV left. The size correction (after Kumagai and Oba) uses a static permittivity of 10 to 22 by axis. Of two sites it is on the one that is lowest at a charge of +1, by 0.19 eV in PBEsol. Its other charges were started only there, and on another site its levels may differ.", "Only the nearest neighbours are listed, so longer bonds may be left out.", "The remaining notes are on the crystal's structure and ground state.", "r²SCAN puts Cu's and Ag's filled d levels too high, so such a compound's gap is typically 0.6 to 1.1 eV too narrow, and can close."], "caution": "Some of these results are doubtful; see the notes after them.", "values": {"host_band_gap_eV": 1.27, "stable_charges": [1, 0], "transition_levels": [{"charges": "+1/0", "above_valence_band_eV": 1.21, "below_conduction_band_eV": 0.06, "kind": "shallow donor"}], "formation_energy_with_fermi_level_at_valence_band_top_eV": {"+1": 0.47, "0": 1.68}, "formation_energy_with_fermi_level_in_mid_gap_eV": 1.1, "growth_for_these_energies": {"favours_the_defect": "most", "chemical_potentials_from_elements_at_0_K_eV": {"Mg": -2.46, "Cu": 0.0}, "in_equilibrium_with": ["elemental Cu", "solid HfSe₂ from the Materials Project", "solid MgSe from the Materials Project"]}}, "structure": {"cell": {"a": 19.151, "b": 3.855, "c": 6.842, "beta": 96.83}, "sites": [["Cu", "4i", 0.045, 0, 0.1596], ["Cu", "4i", 0.2906, 0, 0.5587], ["Hf", "4i", 0.3524, 0, 0.9525], ["Se", "4i", 0.0848, 0, 0.8328], ["Se", "4i", 0.2459, 0, 0.2153], ["Se", "4i", 0.4161, 0, 0.6451]], "relaxed_in": "r²SCAN", "starting_structure": "a calculated one, made by putting other elements into a structure from the Materials Project or the Crystallography Open Database and relaxing it with the learned potential PET-OMat"}, "ground_state": {"method": "r²SCAN", "program": "our DFT code", "energy_above_hull_meV_per_atom": 0, "magnetic_order": "none"}, "notes_on_the_results": {"notes": ["Aligned by the mean electrostatic potential, HSE06's valence-band top lies 0.42 eV below r²SCAN's, and its conduction-band bottom 0.10 eV above r²SCAN's, whose gap is 0.75 eV with the supercell's settings. These values leave out spin–orbit coupling, which narrows the ground state's gap by 0.04 eV. Unless it is said below, a deep level stays put while those edges move, so its depth changes by that edge's shift.", "The level (+1/0) is shallow: no deeper state of its electron was found by a search that began in PBEsol, and a hydrogen-like model with a calculated band mass of 0.8 free-electron masses binds it by roughly 0.057 eV.", "At a charge of +1, it has 4 Se at 2.46 to 2.70 Å and 1 Cu at 2.89 Å, where Cu had 4 Se at 2.41 to 2.49 Å, 1 Cu at 2.62 Å and 2 Hf at 2.92 Å (of which 2 Hf are now 3.35 Å away), and lies 0.6 Å off the site.", "At a charge of −1 the extra electrons spread widely from each of the search's usual starting structures that settled in PBEsol, whose conduction band lies too low. A DX centre isn't ruled out."], "on_the_method": {"known_error": "Twenty donors' levels were 0.15 eV from measured ones on average, but the seven deeper than 0.1 eV were 0.4 off and the worst 1.4; formation energies were 0.5 eV off for Schottky and Frenkel pairs, nearly all in halides, and a like calculation of neutral oxygen vacancies was 0.8 eV off."}}, "run_times": {"this_property": ["Our DFT code, r²SCAN single point (12 atoms, 36 k-points): 31 s on 4 vCPUs (Intel Xeon).", "Our DFT code, HSE06 single point with band energies (12 atoms, 64 k-points, bands at 3 k-points): 5.1 min on 16 vCPUs (Intel Xeon).", "Our DFT code, r²SCAN single point with band energies (12 atoms, 100 k-points, bands at 4 k-points): 23 s on 4 vCPUs (Intel Xeon).", "Our DFT code, r²SCAN DFPT Γ-point phonons, permittivity and Born charges with their ground state (12 atoms, 135 k-points, 600-point k-mesh for the density and further k-points of its own for the field's response): 11 min on 16 vCPUs (Intel Xeon).", "pydefect, finite-size charge corrections, 10 runs: 1 to 3 s each on 4 vCPUs (AMD EPYC), summing to 21 s.", "Its runs, timed or not, include those on the perfect crystal, and any on an element, but not those behind its hull of competing phases."]}}